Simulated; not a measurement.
{"series": "Guests making the same hops into vacancies of amorphous Ru₅₀Ta₅₀, in which only the guest changes", "guest": "Ag", "host": "amorphous Ru₅₀Ta₅₀", "what": "One Ag atom on a site of Ru or Ta, hopping into a vacancy of that site's element beside it. A real glass needn't diffuse by vacancies, which can close up, above all when it's warm.", "method": "Plane-wave PAW DFT in our DFT code, in neutral cells at the host's own lattice, with a Gaussian smearing of 0.1 eV and no vibrational terms. r²SCAN relaxed the atoms to about 0.025 eV/Å, and ran climbing-image elastic bands to 0.06, at the one k-point (¼, ¼, ¼) and without the program's default test that a top has only one unstable direction. Its energies are single points with a search for lower electronic states, on a shifted 2×2×2 mesh, with a smooth cutoff centred on 510 eV, and are extrapolated to no smearing. PBEsol and RPBE have the same structures, scaled to the host's volume in that functional, with no relaxation or search of their own, so a very low barrier can come out negative. They start from r²SCAN's state, or for a foreign guest from V to Ni afresh, with a moment on it.", "search": "The learned potential PET-MAD-S 1.6 tried 24 random vacancies, each with up to three of its nearest like atoms. 15 stayed open at both ends of a hop with a barrier, and each took its easiest such hop. r²SCAN ran 12 of them for the host's own atom, and these are among those that it confirmed. So they aren't a fair sample of all its sites, and probably favour that atom over a guest. A guest starts from that atom's band. The potential also relaxed three bowed paths for it, and r²SCAN ran the lowest that went another way, if that was about as low. Other neighbours' hops, and the vacancy's way back round the guest, weren't tried.", "definitions": "The substitution energy is that of exchanging a host atom for the guest, with both elements as reservoirs. It and the binding count from any lower state to which the host relaxed once its atom was put back (host_settled_by_eV). A vacancy's formation energy is against its own element too. The binding is positive where the guest makes the vacancy cheaper to form. The barrier is the path's top over its start. The activation over the host's own atom is the guest's barrier, less that atom's on the same hop and less the binding. An element's reference is its crystal, relaxed in each functional: face-centred cubic Ag; hexagonal close-packed Ru; body-centred cubic Ta. A rate is (kT/h) exp(−barrier/kT), with that prefactor assumed, for a guest that is already at the start. It ignores the hop back, and so is no rate of diffusion. Neighbours lie within 0.45 Å of the sum of the two covalent radii. Charges and volumes are Bader's, and are null where the program warned of unstable basins at or beside the guest, and for Be, whose charges proved erratic. Moments are Hirshfeld's, and in a host that is otherwise no magnet a small one on the cell alone may be an artefact. atoms_near lists those within 3.6 Å of the guest, by their x, y and z from it in Å. band is at the one k-point, and gives each image's distance of the guest from its start in Å, and its energy in eV. Of the other bands, an unfinished one was usually stopped as too high, so its top is no saddle, and one to no well ends under 0.05 eV below its top. band's_warnings are the program's own codes. estimated_change_at_a_relaxed_volume_eV comes from the pressures and the bulk modulus, and isn't included in any value.", "lab_check": "This missed its check. In 14 cases in glasses of metals alone, changes between guests in the main method's mean activation over the host's own atom were set against those in measured activation energies of diffusion (Hahn et al., 1987; Dörner and Mehrer, 1991; Sharma et al., 1994; Faupel et al., 2003). They were off by a mean of 0.28 eV, or 99% of their measured size, and 3 of the 6 over 0.3 eV had the right sign. No barrier, binding, substitution energy or vacancy's energy was checked by itself.", "known_errors": "Sites differ, and one guest's barriers in one host scatter by a median 60% of their mean. A missed path leaves a barrier too high. Twice as many bowed paths from another seed moved 48 barriers by a mean of 0.000 eV (0.0% of their mean size). Going from the one k-point to the mesh moved 1309 barriers of voids and vacancies by a mean of 0.05 eV (5% of their mean size), and a 3×3×3 mesh then moved 16 voids' barriers by a mean of 0.02 eV (1% of their mean size). VASP's r²SCAN, on the same structures, differed from 23 barriers by a mean of 0.005 eV (0.5% of their mean size). The test of a top's order left 13 voids' barriers unchanged, 12 of them in metallic glasses. Three more, in trial cells of nitrides, gave no comparison, as the repeat found a lower start. No larger cell was tried.", "the_host": {"cells": "3 periodic cells with no surface, chosen from four or five for a low energy and no strong Bragg peak, though so small a cell can be partly ordered or demixed. Learned potentials quenched them from the melt (NEP89, under 1 GPa, at about 9 K/ps; PET-MAD-S 1.6 at about 60 and 70 K/ps). The learned PET-MAD-S 1.6 annealed each briefly and kept whichever of 550 or more local disturbances, swaps of unlike atoms among them, lowered it, and r²SCAN relaxed it to about zero stress. Such a glass can still settle further, and a deposited film can be more porous, less pure or crystalline.", "atoms_in_a_cell": {"Ru": 50, "Ta": 50}, "in_r²SCAN_without_spin": {"density_g_cm3": 14.5, "one_cell's_rough_bulk_modulus_GPa": 250, "states_at_the_Fermi_level_per_eV_and_atom": 0.72, "mean_Bader_charges_e": {"Ru": -1.0, "Ta": 1.0}}}, "over_the_hops": {"on_Ru_sites": {"substitution_energy_eV": {"count": 2, "mean": {"r²SCAN": 1.47, "PBEsol": 1.29, "RPBE": 1.43}, "r²SCAN's_range": [1.33, 1.62], "r²SCAN's_standard_error": 0.15, "methods'_agreement_beyond_0.05_eV": {"on_each_member's_sign": {"agree": 2, "disagree": 0}, "on_each_pair's_order": {"agree": 1, "disagree": 0}}}, "binding_to_the_vacancy_eV": {"count": 1, "mean": {"r²SCAN": 0.17, "PBEsol": 0.19, "RPBE": 0.19}, "methods'_agreement_beyond_0.05_eV": {"on_each_member's_sign": {"agree": 1, "disagree": 0}}}, "barrier_eV": {"count": 1, "mean": {"r²SCAN": 0.7, "PBEsol": 0.65, "RPBE": 0.58}, "methods'_agreement_beyond_0.05_eV": {"on_each_member's_sign": {"agree": 1, "disagree": 0}}}, "activation_over_the_host's_own_atom_eV": {"count": 1, "mean": {"r²SCAN": -0.67, "PBEsol": -0.62, "RPBE": -0.65}, "methods'_agreement_beyond_0.05_eV": {"on_each_member's_sign": {"agree": 1, "disagree": 0}}}}, "on_Ta_sites": {"substitution_energy_eV": {"count": 2, "mean": {"r²SCAN": 1.46, "PBEsol": 1.34, "RPBE": 1.39}, "r²SCAN's_range": [1.12, 1.8], "r²SCAN's_standard_error": 0.34, "methods'_agreement_beyond_0.05_eV": {"on_each_member's_sign": {"agree": 2, "disagree": 0}, "on_each_pair's_order": {"agree": 1, "disagree": 0}}}, "binding_to_the_vacancy_eV": {"count": 2, "mean": {"r²SCAN": 0.08, "PBEsol": 0.06, "RPBE": 0.1}, "r²SCAN's_range": [0.08, 0.09], "r²SCAN's_standard_error": 0.01, "methods'_agreement_beyond_0.05_eV": {"on_each_member's_sign": {"agree": 1, "disagree": 0, "too_close_to_tell": 1}, "on_each_pair's_order": {"agree": 0, "disagree": 0, "too_close_to_tell": 1}}}, "barrier_eV": {"count": 2, "mean": {"r²SCAN": 0.65, "PBEsol": 0.62, "RPBE": 0.59}, "r²SCAN's_range": [0.48, 0.82], "r²SCAN's_standard_error": 0.17, "methods'_agreement_beyond_0.05_eV": {"on_each_member's_sign": {"agree": 2, "disagree": 0}, "on_each_pair's_order": {"agree": 1, "disagree": 0}}}, "activation_over_the_host's_own_atom_eV": {"count": 2, "mean": {"r²SCAN": -0.27, "PBEsol": -0.18, "RPBE": -0.28}, "r²SCAN's_range": [-0.44, -0.1], "r²SCAN's_standard_error": 0.17, "methods'_agreement_beyond_0.05_eV": {"on_each_member's_sign": {"agree": 2, "disagree": 0}, "on_each_pair's_order": {"agree": 1, "disagree": 0}}}}}, "hops": [{"hop": 1, "cell": 1, "between_sites_of": "Ru", "no_barrier": "The guest hardly rests at its start, as its path rises by under 0.05 eV, on the band or in the single points.", "no_binding": "The pair falls from its start with hardly any barrier, so that is no resting place.", "substitution_energy_eV": {"r²SCAN": 1.62, "PBEsol": 1.45, "RPBE": 1.59}, "barrier_of_the_host's_own_atom_eV": {"r²SCAN": 0.21, "PBEsol": 0.24, "RPBE": 0.19}, "vacancy's_formation_energy_with_no_guest_eV": {"r²SCAN": 2.15, "PBEsol": 2.3, "RPBE": 2.03}, "in_r²SCAN": {"with_no_vacancy": {"distance_from_the_site_Å": 0.1, "neighbours": {"Ru": {"count": 6, "shortest_Å": 2.63, "mean_Å": 2.8}, "Ta": {"count": 6, "shortest_Å": 2.62, "mean_Å": 2.83}}, "charge_e": -0.65, "volume_Å³": 16.0, "moment_μB": 0.0}, "at_the_start": {"neighbours": {"Ru": {"count": 5, "shortest_Å": 2.59, "mean_Å": 2.9}, "Ta": {"count": 6, "shortest_Å": 2.59, "mean_Å": 2.84}}, "charge_e": -0.64, "volume_Å³": 17.9, "moment_μB": 0.0, "atoms_near": "Ta 0.29 2.32 1.10; Ru -1.87 -1.51 -0.97; Ru 2.31 -1.24 -0.80; Ta 1.67 -0.74 2.10; Ru -1.12 -1.99 1.67; Ta 1.84 1.51 -1.55; Ta 0.10 -1.03 -2.66; Ta -2.61 0.52 1.21; Ta 0.22 -3.04 -0.22; Ru 2.78 1.26 0.78; Ru -0.50 0.34 3.12"}}}, {"hop": 2, "cell": 1, "between_sites_of": "Ta", "barrier_eV": {"r²SCAN": 0.48, "PBEsol": 0.46, "RPBE": 0.45}, "end_over_start_eV": {"r²SCAN": -0.36, "PBEsol": -0.35, "RPBE": -0.32}, "substitution_energy_eV": {"r²SCAN": 1.12, "PBEsol": 1.05, "RPBE": 1.09}, "binding_to_the_vacancy_eV": {"r²SCAN": 0.09, "PBEsol": 0.08, "RPBE": 0.11}, "activation_over_the_host's_own_atom_eV": {"r²SCAN": -0.1, "PBEsol": -0.08, "RPBE": -0.14}, "barrier_of_the_host's_own_atom_eV": {"r²SCAN": 0.49, "PBEsol": 0.47, "RPBE": 0.48}, "vacancy's_formation_energy_with_no_guest_eV": {"r²SCAN": 2.5, "PBEsol": 2.61, "RPBE": 2.3}, "log10_of_the_hop's_rate_per_s": {"100 °C": {"r²SCAN": 6.4, "PBEsol": 6.7, "RPBE": 6.8, "spread": 0.4}, "400 °C": {"r²SCAN": 9.5, "PBEsol": 9.7, "RPBE": 9.8, "spread": 0.3}}, "in_r²SCAN": {"with_no_vacancy": {"distance_from_the_site_Å": 0.1, "neighbours": {"Ru": {"count": 6, "shortest_Å": 2.74, "mean_Å": 2.9}, "Ta": {"count": 7, "shortest_Å": 2.65, "mean_Å": 3.01}}, "charge_e": -0.51, "volume_Å³": 17.0, "moment_μB": 0.0}, "at_the_start": {"neighbours": {"Ru": {"count": 7, "shortest_Å": 2.78, "mean_Å": 2.95}, "Ta": {"count": 6, "shortest_Å": 2.66, "mean_Å": 2.98}}, "charge_e": -0.46, "volume_Å³": 17.5, "moment_μB": 0.0, "atoms_near": "Ta 1.60 -0.52 -2.06; Ta -1.40 0.80 2.14; Ru 1.31 -2.45 -0.15; Ru -1.93 1.98 -0.34; Ru -2.78 -0.57 0.08; Ru 2.20 1.87 0.21; Ru 0.22 -1.31 2.65; Ta -1.18 -2.60 0.89; Ta 0.19 2.27 -2.04; Ru -1.13 -2.15 -1.86; Ta -1.78 0.15 -2.64; Ta 0.18 3.23 0.58; Ru 3.28 -0.37 -0.13"}, "at_the_top": {"neighbours": {"Ru": {"count": 5, "shortest_Å": 2.6, "mean_Å": 2.72}, "Ta": {"count": 5, "shortest_Å": 2.75, "mean_Å": 3.18}}, "charge_e": -0.27, "volume_Å³": 18.5, "moment_μB": 0.0, "atoms_near": "Ru -0.83 -1.71 1.78; Ru 1.30 2.12 -0.94; Ru 2.32 -0.27 -1.34; Ta -2.49 0.72 0.91; Ru 0.25 -2.50 -1.22; Ru -0.20 2.16 1.84; Ta 0.20 -0.50 -2.96; Ta -0.87 3.20 -0.47; Ta -2.19 -2.57 -0.20; Ta 2.42 -2.38 0.31"}, "moving_most_across_the_top": "the guest", "at_the_end": {"neighbours": {"Ru": {"count": 7, "shortest_Å": 2.62, "mean_Å": 2.85}, "Ta": {"count": 4, "shortest_Å": 2.81, "mean_Å": 3.02}}, "charge_e": -0.28, "volume_Å³": 17.3, "moment_μB": 0.0}, "jump_Å": 3.02, "neighbours_left_behind": 9, "other_atoms_that_moved_over_1_Å": [], "band": [[0.0, 0.0], [0.1, 0.05], [0.3, 0.07], [0.7, 0.18], [1.1, 0.38], [1.5, 0.45], [2.0, 0.3], [2.7, -0.15], [3.0, -0.33]], "moved_with_spin": false, "rise_in_the_cell's_pressure_from_start_to_top_GPa": 0.04, "estimated_change_at_a_relaxed_volume_eV": {"barrier": 0.0}}}, {"hop": 3, "cell": 2, "between_sites_of": "Ru", "barrier_eV": {"r²SCAN": 0.7, "PBEsol": 0.65, "RPBE": 0.58}, "end_over_start_eV": {"r²SCAN": 0.23, "PBEsol": 0.27, "RPBE": 0.24}, "substitution_energy_eV": {"r²SCAN": 1.33, "PBEsol": 1.13, "RPBE": 1.28}, "binding_to_the_vacancy_eV": {"r²SCAN": 0.17, "PBEsol": 0.19, "RPBE": 0.19}, "activation_over_the_host's_own_atom_eV": {"r²SCAN": -0.67, "PBEsol": -0.62, "RPBE": -0.65}, "barrier_of_the_host's_own_atom_eV": {"r²SCAN": 1.19, "PBEsol": 1.08, "RPBE": 1.04}, "vacancy's_formation_energy_with_no_guest_eV": {"r²SCAN": 2.29, "PBEsol": 2.21, "RPBE": 2.06}, "log10_of_the_hop's_rate_per_s": {"100 °C": {"r²SCAN": 3.5, "PBEsol": 4.2, "RPBE": 5.0, "spread": 1.5}, "400 °C": {"r²SCAN": 7.9, "PBEsol": 8.3, "RPBE": 8.8, "spread": 0.9}}, "in_r²SCAN": {"with_no_vacancy": {"distance_from_the_site_Å": 0.0, "neighbours": {"Ru": {"count": 5, "shortest_Å": 2.65, "mean_Å": 2.75}, "Ta": {"count": 7, "shortest_Å": 2.81, "mean_Å": 2.92}}, "charge_e": -0.63, "volume_Å³": 16.6, "moment_μB": 0.0}, "at_the_start": {"neighbours": {"Ru": {"count": 4, "shortest_Å": 2.72, "mean_Å": 2.76}, "Ta": {"count": 7, "shortest_Å": 2.8, "mean_Å": 2.92}}, "charge_e": -0.65, "volume_Å³": 18.2, "moment_μB": 0.0, "atoms_near": "Ru -0.92 -0.93 -2.39; Ru -0.10 0.21 2.72; Ru 1.73 -1.61 1.48; Ru -1.93 1.48 -1.36; Ta 0.50 -2.62 -0.84; Ta 2.40 1.18 0.88; Ta -2.68 -0.92 -0.40; Ta 0.10 2.88 -0.27; Ta -2.12 1.68 1.24; Ta 0.81 1.22 -2.64; Ta -0.97 -2.40 1.72"}, "at_the_top": {"neighbours": {"Ru": {"count": 4, "shortest_Å": 2.72, "mean_Å": 2.88}, "Ta": {"count": 5, "shortest_Å": 2.66, "mean_Å": 2.88}}, "charge_e": -0.49, "volume_Å³": 18.8, "moment_μB": 0.0, "atoms_near": "Ta 1.50 1.34 1.74; Ta -0.32 1.47 -2.21; Ta -0.63 -2.64 -0.21; Ru -1.96 -0.70 -1.75; Ru 0.83 -1.58 2.09; Ru -1.05 0.33 2.82; Ru 1.66 2.44 -0.71; Ta -0.87 2.87 0.43; Ta 2.28 -2.36 -0.34; Ru -2.94 1.67 -0.68"}, "moving_most_across_the_top": "the guest", "at_the_end": {"neighbours": {"Ru": {"count": 5, "shortest_Å": 2.81, "mean_Å": 3.02}, "Ta": {"count": 8, "shortest_Å": 2.77, "mean_Å": 2.99}}, "charge_e": -0.65, "volume_Å³": 18.6, "moment_μB": 0.0}, "jump_Å": 2.77, "neighbours_left_behind": 6, "other_atoms_that_moved_over_1_Å": [], "band": [[0.0, 0.0], [0.2, 0.07], [0.7, 0.48], [1.2, 0.73], [1.9, 0.56], [2.3, 0.33], [2.6, 0.18], [2.7, 0.33], [2.8, 0.32], [2.8, 0.14], [2.8, 0.08]], "moved_with_spin": false, "rise_in_the_cell's_pressure_from_start_to_top_GPa": -0.08, "estimated_change_at_a_relaxed_volume_eV": {"barrier": 0.0}}}, {"hop": 4, "cell": 3, "between_sites_of": "Ta", "end_over_start_eV": {"r²SCAN": -0.49, "PBEsol": -0.6, "RPBE": -0.45}, "substitution_energy_eV": {"r²SCAN": 1.8, "PBEsol": 1.63, "RPBE": 1.69}, "binding_to_the_vacancy_eV": {"r²SCAN": 0.08, "PBEsol": 0.03, "RPBE": 0.08}, "activation_over_the_host's_own_atom_eV": {"r²SCAN": -0.44, "PBEsol": -0.28, "RPBE": -0.42}, "barrier_of_the_host's_own_atom_eV": {"r²SCAN": 1.18, "PBEsol": 1.02, "RPBE": 1.07}, "vacancy's_formation_energy_with_no_guest_eV": {"r²SCAN": 3.33, "PBEsol": 3.53, "RPBE": 3.11}, "log10_of_the_hop's_rate_per_s": {"100 °C": {"r²SCAN": 1.9, "PBEsol": 2.5, "RPBE": 3.0, "spread": 1.1}, "400 °C": {"r²SCAN": 7.0, "PBEsol": 7.4, "RPBE": 7.7, "spread": 0.7}}, "in_r²SCAN": {"with_no_vacancy": {"distance_from_the_site_Å": 0.2, "neighbours": {"Ru": {"count": 9, "shortest_Å": 2.7, "mean_Å": 2.91}, "Ta": {"count": 6, "shortest_Å": 2.75, "mean_Å": 3.18}}, "charge_e": -0.27, "volume_Å³": 16.3, "moment_μB": 0.0}, "at_the_start": {"neighbours": {"Ru": {"count": 8, "shortest_Å": 2.7, "mean_Å": 2.87}, "Ta": {"count": 5, "shortest_Å": 2.73, "mean_Å": 3.13}}, "charge_e": -0.29, "volume_Å³": 17.0, "moment_μB": 0.0, "atoms_near": "Ru 1.06 0.38 -2.45; Ta 1.48 -0.20 2.28; Ru -2.63 0.04 0.85; Ru -1.39 2.39 0.02; Ru -2.14 -0.81 -1.65; Ru 0.92 -2.52 1.01; Ru 0.78 -2.16 -1.78; Ta 2.77 -1.12 -0.48; Ru 2.73 1.36 -0.05; Ru -0.99 1.29 2.59; Ta 0.88 2.61 1.66; Ta -1.44 1.54 -2.52; Ta 1.08 2.89 -1.42; Ru -1.45 -1.60 2.65"}, "at_the_top": {"neighbours": {"Ru": {"count": 6, "shortest_Å": 2.55, "mean_Å": 2.72}, "Ta": {"count": 4, "shortest_Å": 2.97, "mean_Å": 3.35}}, "charge_e": -0.2, "volume_Å³": 18.4, "moment_μB": 0.0, "atoms_near": "Ru 1.97 -1.39 0.84; Ru -2.06 1.41 0.76; Ru -1.54 0.90 -1.94; Ru -0.98 -0.28 2.55; Ru 1.57 -0.92 -2.07; Ta 2.02 1.12 1.87; Ru 1.38 1.78 -2.00; Ru -0.51 3.35 -0.30; Ta 1.03 -3.15 -0.77; Ta -0.51 -1.93 -2.83; Ta 3.48 0.24 -0.75"}, "moving_most_across_the_top": "the guest", "at_the_end": {"neighbours": {"Ru": {"count": 8, "shortest_Å": 2.74, "mean_Å": 2.89}, "Ta": {"count": 5, "shortest_Å": 2.92, "mean_Å": 3.14}}, "charge_e": -0.22, "volume_Å³": 17.0, "moment_μB": 0.0}, "jump_Å": 3.24, "neighbours_left_behind": 9, "other_atoms_that_moved_over_1_Å": [], "band": [[0.0, 0.0], [0.2, 0.07], [0.6, 0.35], [0.9, 0.61], [1.6, 0.79], [2.2, 0.48], [3.0, -0.28], [3.2, -0.39]], "moved_with_spin": false, "rise_in_the_cell's_pressure_from_start_to_top_GPa": -0.1, "estimated_change_at_a_relaxed_volume_eV": {"barrier": 0.0}}}], "run_times": ["r²SCAN relaxations and elastic bands in our DFT code, for a hop into a vacancy, 8 runs (99 atoms): 33 to 49 s each on one H200.", "searches for lower electronic states, and single points in r²SCAN, PBEsol and RPBE, in our DFT code, 15 runs (99 to 100 atoms): 46 to 187 s each on one H200.", "a search for paths on the learned potential PET-MAD-S 1.6, 4 runs (99 atoms): 550 to 719 s each on 4 vCPUs (AMD EPYC).", "r²SCAN relaxations in our DFT code, of a guest on the host's site, 4 runs (100 atoms): 335 to 512 s each on 8 vCPUs (AMD EPYC, Intel Xeon).", "r²SCAN relaxation of an element's crystal in our DFT code, 3 runs (1 to 2 atoms): 8 to 12 s each on 8 vCPUs (AMD EPYC).", "PBEsol relaxation of an element's crystal in our DFT code, 3 runs (1 to 2 atoms): 6 to 9 s each on 8 vCPUs (AMD EPYC).", "RPBE relaxation of an element's crystal in our DFT code, 3 runs (1 to 2 atoms): 7 to 9 s each on 8 vCPUs (AMD EPYC)."]}